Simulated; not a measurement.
{"formula": "NbO2", "space_group": "P2_1/c", "property": "point defect", "of": {"defect": "interstitial H"}, "method": {"name": "r²SCAN supercell at one k-point, searched from several starting structures in PBEsol, corrected for its size, and set against HSE06's band edges", "program": "VASP 6.6.1, with our DFT code for the band edges and the permittivity, and pydefect 0.10.1 for the correction", "known_error": "Hydrogen's levels were 0.07 eV from measured ones on average in eight semiconductors; formation energies were 0.5 eV off for Schottky and Frenkel pairs, nearly all in halides, and a like calculation of neutral oxygen vacancies was 0.8 eV off."}, "notes": ["Charges from +1 to −1 were calculated, in a supercell of 72 atoms whose images lie 9.7 Å apart. There, at one mean-value k-point, away from Γ, VASP relaxed 15 defect structures with PBEsol, and then, with r²SCAN, the best at each charge that the defect held. A relaxation stops, often at its first step in the second functional, once it is predicted to gain under 4 meV more in the first or 8 meV in the second, and that gain is counted. One that runs out of steps may have up to 50 meV left. The size correction (after Kumagai and Oba) uses a static permittivity of 20 to 34 by axis.", "H₂ is taken as no richer than at 1000 K and 1 bar, and all else is at 0 K. Steam and hydrogen's other gaseous compounds are counted only as solids at 0 K, so in a crystal that hydrogen reduces easily the true formation energy is higher.", "Only its likeliest places were calculated, so a lower one may have been missed. Only the nearest neighbours are listed, so longer bonds may be left out."], "caution": "Some of these results are doubtful; see the notes after them.", "structure": {"cell": {"a": 5.692, "b": 4.845, "c": 5.7, "beta": 116.53}, "sites": [["Nb", "4e", 0.2309, 0.0227, 0.2156], ["O", "4e", 0.1242, 0.7281, 0.404], ["O", "4e", 0.4045, 0.1997, 0.6083]], "relaxed_in": "r²SCAN", "starting_structure": "a calculated one from the Open Quantum Materials Database"}, "values": {"host_band_gap_eV": 1.18, "stable_charges": [1, -1], "transition_levels": [{"charges": "+1/-1", "above_valence_band_eV": 0.99, "below_conduction_band_eV": 0.19}], "formation_energy_with_fermi_level_at_valence_band_top_eV": {"+1": 0.66, "-1": 2.64}, "formation_energy_with_fermi_level_in_mid_gap_eV": 1.24, "growth_for_these_energies": {"favours_the_defect": "most", "chemical_potentials_from_elements_at_0_K_eV": {"H": -0.71}, "in_equilibrium_with": ["H₂ gas at 1000 K and 1 bar"]}}, "ground_state": {"method": "r²SCAN", "program": "our DFT code", "energy_above_hull_meV_per_atom": 0, "magnetic_order": "none"}, "notes_on_the_results": {"notes": ["Aligned by the mean electrostatic potential, HSE06's valence-band top lies 0.45 eV below r²SCAN's, and its conduction-band bottom 0.33 eV above r²SCAN's, whose gap is 0.40 eV with the supercell's settings. Unless it is said below, a deep level stays put while those edges move, so its depth changes by that edge's shift.", "The level (+1/−1) takes more than one electron at once (negative U), and there the charge 0 lies 0.17 eV higher by a hydrogen-like estimate.", "At a charge of +1, it has 1 O at 0.99 Å. At a charge of −1, it has 3 Nb at 1.86 to 1.97 Å and 3 O at 1.99 to 2.11 Å.", "Another form of this crystal is 1 meV per atom lower, so this one may be unstable to a distortion that this supercell can't hold.", "The remaining notes are on the crystal's structure and ground state.", "In r²SCAN, a gap as narrow as this crystal's is often half the real one, or less."]}, "run_times": {"this_property": ["Our DFT code, r²SCAN single point (12 atoms, 64 k-points): 7 s on 4 vCPUs (AMD EPYC).", "Our DFT code, HSE06 single point with band energies (12 atoms, 126 k-points, bands at 3 k-points): 90 s on 16 vCPUs (AMD EPYC).", "Our DFT code, r²SCAN single point with band energies (12 atoms, 126 k-points, bands at 4 k-points): 9 s on 4 vCPUs (AMD EPYC).", "Our DFT code, r²SCAN DFPT Γ-point phonons, permittivity and Born charges with their ground state (12 atoms, 160 k-points, further k-points of its own for the field's response): 63 s on 16 vCPUs (AMD EPYC).", "pydefect, finite-size charge corrections, 15 runs: 2 to 3 s each on 4 vCPUs, summing to 40 s.", "Its runs, timed or not, include those on the perfect crystal, and any on an element, but not those behind its hull of competing phases."]}}